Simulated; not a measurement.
{"formula": "ScCrCo2Sb2", "space_group": "Pmn2_1", "property": "band gap", "method": {"name": "HSE06, without phonons or spin–orbit coupling", "program": "dft", "known_error": "In our tests HSE06 closed several narrow gaps, of up to 0.3 eV, and an optical one of 0.75 eV. A zero can also be false where the real crystal has a lower symmetry."}, "notes": ["The run keeps the crystal's symmetry, so it could miss a gap that needs orbitals or charges to order.", "The remaining notes are on the crystal's structure and ground state.", "r²SCAN puts the magnetic metals Cr, Fe and Co too low in energy beside many of their compounds, so one that has been made can seem unstable, most of all where that element is among its competing phases.", "r²SCAN can give a metal moments that are too large, or that the real one lacks, and can choose the wrong order."], "values": {"band_gap_eV": 0.0}, "structure": {"cell": {"a": 4.24, "b": 8.435, "c": 5.965}, "sites": [["Sc", "2a", 0, 0.1244, 0], ["Cr", "2a", 0, 0.6238, 0.0202], ["Co", "2a", 0, 0.3841, 0.2655], ["Co", "2a", 0, 0.8587, 0.2395], ["Sb", "2a", 0, 0.1265, 0.4955], ["Sb", "2a", 0, 0.6224, 0.5194]], "relaxed_in": "r²SCAN", "starting_structure": "a calculated one from the Open Quantum Materials Database"}, "ground_state": {"method": "r²SCAN", "program": "dft", "energy_above_hull_meV_per_atom": 90, "band_gap_eV": 0.0, "band_gap_with_spin_orbit_eV": 0.0, "magnetic_order": "ferrimagnetic"}, "notes_on_the_results": {"notes": ["Neither spin has a gap at the Fermi level in HSE06."]}, "run_times": {"this_property": ["HSE06 single point with band energies (12 atoms, 108 k-points, bands at 13 k-points, spin-polarised): 2.6 min on 16 vCPUs (AMD EPYC).", "HSE06 single point (12 atoms, 108 k-points, spin-polarised): 92 s on 16 vCPUs (AMD EPYC).", "Together these used 67 vCPU-minutes."]}}